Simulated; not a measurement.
{"formula": "RuRhSn4", "space_group": "I4/mcm", "property": "Mössbauer parameters", "of": {"nucleus": "99Ru"}, "method": {"name": "r²SCAN", "program": "dft", "known_error": "In our tests its isomer shifts missed 11 measured ones by 0.06 mm/s on average, of a range of 1.9."}, "notes": ["The parameters are for atoms at rest. Velocities are for the γ ray of 89.4 keV. The coupling is eQVzz, for the excited level's tabulated quadrupole moment Q of +231 mb (Stone, IAEA, INDC(NDS)-0833, 2021).", "The isomer shift is against Ru metal, from the density at the nucleus by a straight line that is fitted to the measured shifts of 11 sites. Four of those are complex ions, which we calculated in salts of our own choice. We haven't compared this nucleus's calculated couplings with measured ones.", "Spin–orbit coupling is left out, which can move the gradients at and beside Sn. In our tests it moved some heavy elements' by next to nothing, and Bi's in Bi₂Se₃ by over half."], "values": {"sites": {"Ru": {"isomer_shift_mm_per_s": -0.63, "quadrupole_coupling_mm_per_s": 0.16, "Vzz_1e21_V_per_m2": 2.07, "asymmetry": 0, "Vzz_axis": "along c (towards a neighbouring Rh)"}}}, "structure": {"cell": {"a": 6.396, "c": 11.631}, "sites": [["Ru", "4a", 0, 0, 0.25], ["Rh", "4c", 0, 0, 0], ["Sn", "16l", 0.1624, 0.6624, 0.1301]], "relaxed_in": "r²SCAN", "starting_structure": "a calculated one from the Open Quantum Materials Database"}, "ground_state": {"method": "r²SCAN", "program": "dft", "energy_above_hull_meV_per_atom": 80, "magnetic_order": "none"}, "notes_on_the_results": {"notes": ["By Löwdin's projections, Ru's d orbitals hold 7.63 electrons, and dxy + dx²−y² − (dxz + dyz)/2 − dz² is +0.17, with z along the axis of Vzz. These counts move charge from anions to cations, so they compare only between sites with like neighbours, and to about 0.03 electron. A positive imbalance makes Vzz more positive, but uneven p orbitals, which aren't counted, often outweigh it."]}, "run_times": {"this_property": ["r²SCAN single point with electric field gradients (12 atoms, 800 k-points): 17 s on 16 vCPUs (Intel Xeon).", "r²SCAN single point with electric field gradients (12 atoms, 432 k-points): 45 s on 4 vCPUs (Intel Xeon).", "r²SCAN single point (12 atoms, 432 k-points): 76 s on 4 vCPUs (Intel Xeon).", "Together these used 13 vCPU-minutes."]}}